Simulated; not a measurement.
{"formula": "NpTa4O12", "space_group": "I4/mmm", "property": "relaxed structure and formation energy", "method": {"name": "r²SCAN", "program": "dft", "known_error": "On compounds of Pa to Cm in our tests, with or without rVV10, it missed over 50 measured formation enthalpies by 0.07 to 0.08 eV per atom and 147 volumes by 2.2% on average."}, "notes": ["A learned potential took the relaxation's first steps, and DFT finished it. No distortion of lower symmetry was looked for, except any that an order of spins or orbitals brings, so the crystal may be unstable against one.", "The values with spin–orbit coupling rest on a further run, with no atom moved and the spins started along c. All the others leave it out. With Pa to Cm we haven't tested the coupling's effect on the formation energy against measurement, and it can differ much between functionals and between programs.", "The hull is built from a list of measured and predicted phases of these elements, in the same method. Most of those were relaxed by a learned potential and then loosely by DFT, which in a few left the potential's cell as it was.", "In our tests the cohesive energies of 22 transition metals missed by 0.4 eV per atom on average, and a compound carries its elements' errors in proportion.", "In our tests the cohesive energies of Th to Cm missed by up to 1 eV per atom.", "A label such as O1 counts that element's sites, in the structure's order.", "The formation energy is relative to α-Np, bcc Ta and O₂ molecules.", "Our list of phases has no other structure of this formula, so none was compared.", "A partly filled 5f shell has several states in r²SCAN, and a calculation can end in one that is up to 0.1 eV per atom above the lowest, with another gap and another ranking of the magnetic orders.", "The moments on neptunium are the spins alone, without the orbital moment, which opposes the spin and is usually as large or larger. The real moments on neptunium, and their order, may be quite different, or they may vanish.", "Neptunium has no stable isotope, so this crystal is radioactive.", "With spin–orbit coupling a gap in r²SCAN is usually too narrow, so it needn't be nearer the real one than the gap without.", "r²SCAN can choose the wrong magnetic order, or give one to a crystal that really has none."], "caution": "Some of these results are doubtful; see the notes after them.", "structure": {"cell": {"a": 7.809, "c": 7.624}, "sites": [["Np", "2a", 0, 0, 0], ["Ta", "8f", 0.25, 0.25, 0.25], ["O", "8h", 0.2837, 0.2837, 0], ["O", "16n", 0, 0.239, 0.1967]], "relaxed_in": "r²SCAN", "before_relaxation": {"source": "a calculated one from the Alexandria database", "space_group": "I4/mmm", "cell": {"a": 7.873, "c": 7.68}, "sites": [["Np", "2a", 0, 0, 0], ["Ta", "8f", 0.25, 0.25, 0.25], ["O", "8h", 0.2841, 0.2841, 0], ["O", "16n", 0, 0.2387, 0.1963]]}}, "values": {"formation_energy_eV_per_atom": -3.146, "energy_above_hull_meV_per_atom": 52, "cohesive_energy_eV_per_atom": 7.28, "band_gap_eV": 1.57, "gap_is_direct": false, "least_direct_gap_eV": 1.59, "density_g_per_cm3": 8.23, "volume_Å3_per_atom": 13.68, "magnetic_order": "ferromagnetic", "kind_of_order_is_decided_in_this_method": false, "net_moment_μB_per_formula_unit": 3.0, "formation_energy_with_spin_orbit_eV_per_atom": -3.14, "band_gap_with_spin_orbit_eV": 1.27, "dimensions_of_bonding": 3, "is_polar": false, "nearest_neighbours_Å": {"Ta–O": 1.94, "Np–O": 2.39}, "neighbours": {"Np": "8 O at 2.39 Å [NpO₈ cube; 4 more O at 3.13 Å]", "Ta": "6 O (2 at 1.94 and 4 at 2.00 Å) [TaO₆ octahedron, angles 83 to 97°]", "O1": "2 Ta at 1.94 Å (158° apart)", "O2": "2 Ta at 2.00 Å (156° apart) and 1 Np at 2.39 Å"}, "shortest_distances_of_other_pairs_Å": {"Np–Ta": 3.36, "Ta–Ta": 3.81}, "lowest_mixture_of_other_formulas": [{"formula": "NpTa7O19", "space_group": "P-6c2", "share_of_atoms": 0.635, "formation_energy_eV_per_atom": -3.176, "structure_is_by_analogy": true}, {"formula": "NpTa3O10", "space_group": "Fddd", "share_of_atoms": 0.329, "formation_energy_eV_per_atom": -3.186, "structure_is_by_analogy": true}, {"formula": "NpO2", "space_group": "Fm-3m", "share_of_atoms": 0.035, "formation_energy_eV_per_atom": -3.689, "structure_is_from": "the Materials Project"}], "energy_above_that_mixture_meV_per_atom": 52}, "notes_on_the_results": {"notes": ["The lowest orders that were compared lie within 1 meV per magnetic atom of each other, so in this method the crystal would order only below about 10 K, if at all, unless other pairs of spins couple more strongly.", "Through its 8 O, Np shares edges with 8 Ta. Through its 6 O, Ta shares edges with 2 Np, and corners with 6 Ta (Ta–O–Ta 156 to 158°).", "The magnetic order is undecided, since the lowest states are too close to rank with confidence.", "The band gap is indirect, from a point near k = (0.72, 0.28, 0) to the zone-boundary point k = (1, 0, 0). Both edges of the gap belong to the majority spin. The least direct gap within one spin lies at a point near k = (0.78, 0.22, 0). r²SCAN puts the filled 5f levels of neptunium too high and the empty ones too low, so the real gap may be much wider than r²SCAN's, as it was by 1.5 to 2 eV in our tests of three dioxides. Here k is in the reciprocal axes of the conventional cell."]}, "run_times": {"relaxation_and_ground_state": ["The learned potential PET-OMat, first guess at the structure, which DFT may not use (17 atoms): 11 s on 4 vCPUs (AMD EPYC).", "r²SCAN single point, 7 runs: from 11 s (17 atoms, 45 k-points, spin-polarised, light settings) to 33 s (17 atoms, 45 k-points, spin-polarised) on 4 vCPUs, summing to 2.1 min.", "r²SCAN single point, 3 runs (spin-polarised): from 16 s (17 atoms, 6×6×6 k-mesh) to 2.1 min (34 atoms, 108 k-points) on 16 vCPUs (Intel Xeon), summing to 2.7 min.", "r²SCAN relaxation (17 atoms, 45 k-points, spin-polarised, 6 steps): 27 s on 16 vCPUs (Intel Xeon).", "r²SCAN single point with band energies, 2 runs (17 atoms, 6×6×6 k-mesh, spin-polarised): 21 s (bands at 35 k-points) and 62 s (bands at 19 k-points) on 16 vCPUs (Intel Xeon).", "r²SCAN single point with band energies (17 atoms, 3×3×3 k-mesh, bands at 15 k-points, spin-polarised): 92 s on 4 vCPUs (Intel Xeon).", "r²SCAN+SOC single point with band energies, 2 runs (17 atoms, 3×3×3 k-mesh): 62 s (bands at 15 k-points) and 2.2 min (with a search for the band edges over many further k-points) on 16 vCPUs (Intel Xeon).", "Together these used 2.3 vCPU-hours."]}}